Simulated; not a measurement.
{"formula": "C5HN9O4", "space_group": "P2_1/c", "property": "orbital make-up of the electronic states", "method": {"name": "r²SCAN+rVV10, with Löwdin's projections of the states", "program": "our DFT code", "known_error": "In our tests on 61 crystals, our DFT code and VASP agreed within 0.05 eV on a centre and 1 point on a share nine times in ten, but another choice of orbitals often changes a share by 10 to 60% of itself, and typically moves a centre by 0.1 eV, or by 0.3 for an early metal's d and 0.7 for a metal's p."}, "notes": ["Our DFT code projects the states on free atoms' orbitals, made orthogonal by Löwdin's method, and our own script averages over energy, so counts and shares are approximate.", "A shell's centre is the mean energy of the middle 80% of its filled states, over all its element's atoms, and its marks are the means around their 10% and 90% points. Its count includes its share of the bonds, so a formally empty shell has one too.", "Energies are from the valence-band top, and states are counted down to −12 eV. A shell may have gaps between its marks, so its centre is a mean and needn't be a level. Weight in a distant band can pull a mark far out, and the centre too.", "The shares of the highest filled and the lowest empty state are means over any states that are degenerate with them. Those within 0.3 eV can differ, since a flatter band nearby can outweigh that state.", "The rest of the states lies in shells that aren't named, such as most elements' outer s, or in no orbital, as between the atoms.", "The remaining notes are on the crystal's structure and ground state.", "In a crystal of molecules, the gap in r²SCAN+rVV10 was typically 35 to 45% narrower than by G₀W₀ in our tests."], "caution": "Some of these results are doubtful; see the notes after them.", "values": {"filled_shells": {"C 2p": {"electrons_per_atom": 2.2, "centre_eV": -5.24, "lower_mark_eV": -10.2, "upper_mark_eV": -0.8}, "H 1s": {"electrons_per_atom": 0.4, "centre_eV": -7.51, "lower_mark_eV": -9.3, "upper_mark_eV": -4.6}, "O 2p": {"electrons_per_atom": 4.3, "centre_eV": -3.48, "lower_mark_eV": -8.3, "upper_mark_eV": -1.2}, "N 2p": {"electrons_per_atom": 2.8, "centre_eV": -5.35, "lower_mark_eV": -8.9, "upper_mark_eV": -1.3}}, "shares_within_0.3_eV_of_the_valence_band_top_percent": {"C 2p": 44, "N 2p": 43, "O 2p": 13, "the rest": 1}, "shares_within_0.3_eV_of_the_conduction_band_bottom_percent": {"N 2p": 77, "O 2p": 15, "C 2p": 5, "the rest": 3}, "shares_of_the_highest_filled_state_percent": {"N 2p": 42, "C 2p": 42, "O 2p": 15, "the rest": 1}, "shares_of_the_lowest_empty_state_percent": {"N 2p": 66, "O 2p": 23, "C 2p": 8, "the rest": 3}}, "structure": {"cell": {"a": 9.085, "b": 11.662, "c": 9.233, "beta": 116.17}, "sites": [["C", "4e", 0.0593, 0.076, 0.2624], ["C", "4e", 0.0961, 0.6203, 0.2577], ["C", "4e", 0.1399, 0.0924, 0.1675], ["C", "4e", 0.2711, 0.0154, 0.2283], ["C", "4e", 0.3215, 0.6945, 0.3549], ["H", "4e", 0.1293, 0.5376, 0.9687], ["O", "4e", 0.0184, 0.1537, 0.9041], ["O", "4e", 0.1695, 0.2273, 0.5916], ["O", "4e", 0.3662, 0.051, 0.0457], ["O", "4e", 0.4849, 0.5841, 0.7221], ["N", "4e", 0.1054, 0.1792, 0.0439], ["N", "4e", 0.1481, 0.5046, 0.8726], ["N", "4e", 0.1614, 0.6023, 0.1521], ["N", "4e", 0.1943, 0.6786, 0.389], ["N", "4e", 0.2756, 0.5425, 0.854], ["N", "4e", 0.3084, 0.6501, 0.2145], ["N", "4e", 0.3837, 0.5079, 0.6628], ["N", "4e", 0.4215, 0.2114, 0.4638], ["N", "4e", 0.461, 0.747, 0.4567]], "relaxed_in": "r²SCAN+rVV10", "starting_structure": "a measured one from the Crystallography Open Database"}, "ground_state": {"method": "r²SCAN+rVV10", "program": "our DFT code", "energy_above_hull_meV_per_atom": 683, "magnetic_order": "none"}, "notes_on_the_results": {"notes": ["What a shell has below the lowest energy that is counted, as in the 2s bands of N, O and F, is left out, so its count can be short. That limit may run through a band here, so the marks and centres of C 2p may depend on it."]}, "run_times": {"this_property": ["Our DFT code, r²SCAN+rVV10 single point with density of states (76 atoms, 3×3×3 k-mesh, 245-point k-mesh for the density of states): 5.9 min on 16 vCPUs (Intel Xeon)."]}}